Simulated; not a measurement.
{"formula": "RbCr2SnO8", "space_group": "C2/m", "property": "Bader charges", "method": {"name": "r²SCAN+U (U = 1 eV on Cr), with Bader's analysis of the density", "program": "our DFT code", "known_error": "In our tests on over 100 crystals, our DFT code's and VASP's mean charges of an element differed by 0.01 e in the median, and by about 0.3 e at most, in perchlorates, where our DFT code's match a calculation with all the electrons."}, "notes": ["Sites are numbered by element in the order of the structure's list, and are given only where an element's atoms differ by 0.05 e or more.", "A Bader charge is not an oxidation state: in a salt it's usually smaller, and in an alloy it also counts how the atoms share the space.", "Our own script averages the atoms' charges, and gives any maximum of the density on a bond between two like atoms of a non-metal or metalloid to those atoms.", "Electrons between the atoms, as in an electride, count as an atom's unless the density has a maximum there.", "The values leave out spin–orbit coupling.", "The remaining notes are on the crystal's structure and ground state.", "r²SCAN+U can choose the wrong magnetic order, or give one to a crystal that really has none."], "caution": "The crystal's structure or ground state is in some doubt; see the notes after the results.", "values": {"mean_charges_e": {"Rb": 0.91, "Cr": 2.18, "Sn": 2.64, "O": -0.99}, "charges_of_unlike_sites_e": {"O1": -1.01, "O2": -0.82, "O3": -1.06}, "mean_basin_volumes_Å3": {"Rb": 26.7, "Cr": 7.6, "Sn": 9.9, "O": 17.1}}, "structure": {"cell": {"a": 8.681, "b": 5.611, "c": 8.174, "beta": 96.79}, "sites": [["Rb", "2a", 0, 0, 0], ["Cr", "4i", 0.3827, 0, 0.7021], ["Sn", "2c", 0, 0, 0.5], ["O", "4i", 0.2361, 0, 0.5484], ["O", "4i", 0.3186, 0, 0.8772], ["O", "8j", 0.0102, 0.2513, 0.3183]], "relaxed_in": "r²SCAN+U (U = 1 eV on Cr)", "starting_structure": "a calculated one from the Alexandria database"}, "ground_state": {"method": "r²SCAN+U", "program": "our DFT code", "energy_above_hull_meV_per_atom": 81, "magnetic_order": "ferromagnetic", "kind_of_order_is_decided_in_this_method": false}, "notes_on_the_results": {"notes": ["The basins leave out 4% of the cell, where the density is under 0.001 electrons per bohr³.", "The remaining notes are on the crystal's structure and ground state.", "The magnetic order is undecided, since the lowest states are too close to rank with confidence.", "The ground state's Fermi level lies about 0.5 eV above a gap of about 1.9 eV, with 1 electron between them for every 12 atoms.", "The crystal comes out as a metal with its U, which suits insulators: a U favours moments, and an order of charges or orbitals that would open a gap can be missed."]}, "run_times": {"this_property": ["Our DFT code, r²SCAN+U single point with Bader charges (12 atoms, 480 k-points, spin-polarised): 65 s on 16 vCPUs (Intel Xeon)."]}}